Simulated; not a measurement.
{"material": "amorphous SiO₂/largely crystalline HfO₂ with an oxide layer of Pa, at 3.6×10¹⁴ cations/cm²", "family": "thinner and thicker dipole layers between amorphous silica and largely crystalline hafnia", "design": {"dopant": "Pa", "codopant": null, "share": 50, "cations": 4}, "added_cations_1e14_per_cm2": {"Pa": 3.63}, "method": "Learned potentials made this structure. NEP89 quenched the two films, and PET-MAD relaxed them, and then, with every mass set to 25 u, melted the middle of the stack at 5000 K, held it at 3200 K for 4.5 ps, cooled it to 1400 K in 9 ps and then to 100 K, and relaxed it. r²SCAN at 500 eV (PAW, Γ point, dipole correction) then relaxed it for up to 12 steps, towards 0.12 eV/Å. Atoms tagged 0 stayed where the potentials put them, and those tagged 2 moved as one body. The undoped stacks' and crystalline oxides' values were calculated beforehand in the DFT code, with the same PAW files. A threshold shift is the vacuum step of a blank, which is the same stack with a layer of HfO₂, less this stack's. The blank's layer has as many cations as this one. What HSE06 adds to the blank is taken from a blank with eight. No cell was tested for whether bonds still join the silica to the hafnia.", "check_against_measurements": "At this dose the method failed its check. With La, Al and Y, mean shifts from the blank were 0.165 V off, where predicting no shift gives 0.166, though the three came out in the measured order. From the stack with no layer, which wasn't the check's zero, they were 0.05 V off. The measured values were interpolated or scaled from other doses, and the other elements and quantities are unchecked at this one. No measured shift was compared for Pa.", "limits": "There is no silicon channel, gate metal or fixed charge, and the layer was put at the interface by hand. The potentials have no explicit long-range electrostatics. PET-MAD's energies favour large dipoles more than r²SCAN's do, so it probably exaggerates differences between layers. The slab's free faces can set its gap. The melt's height is fixed by an assumed volume for each oxide, which the added thickness mostly repeats.", "note": "This is one small glass. Its step scatters from glass to glass by 0.6 to 1.2 V, depending on the layer, so only the mean of many is a prediction. A state's shares are as the DFT code divides it among the atoms, and another division would give other shares.", "zero_of_the_shifts": "The blank only adds HfO₂ to HfO₂, which should shift nothing, yet its vacuum step lies 0.21 ± 0.05 V from that of the stack with no layer, for an unknown cause. So the zero of these shifts is unsure by about that much, and those from the blank were mostly more negative than the measured ones.", "threshold_shift_of_all_cells_V": {"mean": -0.233, "standard_error": 0.067, "cells": 126, "mean_from_the_stack_with_no_layer": -0.027}, "r2SCAN": {"vacuum_step_hafnia_less_silica_eV": -1.729, "slab_gap_eV": 3.21, "highest_filled_state_shares": {"O": 0.9, "Si": 0.01, "Hf": 0.02, "Pa": 0.08}, "lowest_empty_state_shares": {"O": 0.11, "Si": 0.0, "Hf": 0.01, "Pa": 0.88}, "threshold_shift_V": 0.354, "largest_force_left_eV_per_angstrom": 0.084, "dopants": {"Pa": {"effective_coordination_number": 5.78, "oxygen_bond_angstrom": 2.197, "share_of_its_oxygens_on_Si": 0.44, "share_of_its_oxygens_on_Hf": 0.72}}, "Si_O_Si_bridges": 39, "oxygens_on_one_Si": 19, "O_O_bonds": 0}, "structure_from_the_learned_potentials": {"cell_angstrom": [10.5, 10.5, 28.0], "elements": "O O O O Si O O Si O O O Si O O Si O O Si O O O O O O O O O O Si O Si O Si O O Si O Si O O O O Si O Si O O Si O O Si Si Si O O Si O O O O O Si Si O Si Si O Si Si Si O O O O O O O O O O Hf Hf Hf Hf Hf O Hf O O Hf Hf O O O O O O O O Hf O O O Hf Hf O Hf O O Hf Hf O Hf O O Hf O O O O O O Hf O O Hf Hf Hf O O Hf Hf Hf O Hf O O O O O O O O O Pa Pa O O Pa O O O O O O Pa O O", "tags": "01000010101100001000110010110110011101110110101010101000111111100011011021212121222121112212122222112212122111122221211112211211211122221111122111111111111111", "positions_angstrom": [[1.927, 1.31, 7.565], [8.484, 5.892, 11.91], [3.949, 4.829, 5.794], [0.362, 1.265, 5.444], [1.901, 1.433, 5.932], [4.692, 8.739, 5.31], [0.369, 2.905, 17.499], [2.369, 4.428, 5.924], [1.121, 0.276, 16.952], [0.579, 6.617, 7.368], [9.611, 7.229, 14.004], [6.754, 4.099, 18.183], [9.398, 4.539, 7.145], [5.057, 4.369, 7.994], [8.849, 8.543, 5.989], [2.846, 0.21, 5.418], [4.724, 6.935, 14.607], [0.757, 1.27, 8.681], [10.086, 7.746, 5.268], [2.122, 8.178, 5.789], [10.365, 9.85, 11.763], [6.97, 1.004, 16.778], [7.41, 8.107, 5.356], [7.438, 3.297, 8.37], [6.538, 4.827, 10.316], [5.612, 6.641, 6.603], [4.845, 8.167, 9.712], [4.273, 8.561, 12.481], [5.364, 5.053, 6.564], [1.329, 5.398, 10.958], [4.759, 7.608, 11.239], [6.166, 9.104, 7.428], [8.04, 3.655, 6.893], [3.701, 6.394, 11.138], [9.954, 5.744, 9.18], [9.225, 7.252, 8.9], [9.86, 1.13, 7.877], [0.603, 9.19, 10.504], [5.278, 2.649, 9.824], [0.861, 2.535, 9.682], [2.357, 2.89, 5.37], [9.996, 8.303, 9.797], [9.179, 5.793, 13.377], [6.804, 4.389, 6.082], [2.152, 6.651, 11.553], [1.598, 4.3, 7.379], [4.717, 1.197, 11.818], [5.981, 8.136, 6.12], [7.178, 1.111, 10.803], [1.528, 5.65, 5.169], [5.568, 1.188, 10.456], [9.491, 1.085, 6.29], [6.096, 3.819, 9.127], [8.904, 10.156, 5.838], [3.611, 9.394, 7.616], [0.962, 7.053, 5.85], [3.565, 5.722, 16.906], [1.741, 8.137, 11.005], [7.765, 6.973, 9.552], [1.077, 10.394, 9.536], [6.926, 2.584, 12.975], [7.999, 1.958, 11.916], [7.292, 6.154, 10.86], [8.875, 8.168, 7.564], [4.966, 9.235, 8.507], [0.256, 5.11, 7.883], [6.34, 4.368, 16.614], [10.312, 0.348, 13.003], [3.306, 9.262, 6.016], [4.304, 8.441, 14.122], [5.215, 0.114, 9.324], [8.444, 2.309, 6.07], [2.509, 6.591, 22.769], [2.549, 0.171, 19.219], [2.505, 1.342, 22.772], [0.55, 8.108, 16.762], [6.007, 9.031, 22.828], [2.677, 8.011, 18.354], [4.254, 1.381, 20.818], [2.131, 6.554, 13.186], [9.508, 5.22, 21.298], [4.257, 2.634, 22.402], [0.758, 7.883, 22.399], [7.409, 1.334, 14.805], [7.756, 7.884, 22.399], [0.922, 4.9, 15.74], [0.761, 7.152, 18.648], [8.106, 9.865, 15.21], [7.756, 1.384, 20.817], [0.757, 2.633, 22.4], [0.928, 1.296, 18.608], [2.508, 9.032, 22.831], [9.116, 2.93, 11.35], [0.759, 4.105, 21.011], [0.753, 1.383, 20.816], [2.508, 3.783, 22.829], [9.506, 6.588, 22.77], [7.754, 6.634, 20.815], [0.727, 1.638, 12.783], [6.27, 5.689, 15.19], [6.005, 6.59, 22.769], [9.507, 3.779, 22.823], [8.123, 5.375, 18.078], [2.51, 10.47, 21.303], [9.725, 8.672, 15.322], [6.007, 1.341, 22.772], [6.007, 5.22, 21.298], [0.172, 10.022, 14.325], [5.932, 5.322, 19.115], [2.094, 4.262, 17.497], [2.464, 9.399, 16.844], [7.757, 9.357, 21.012], [6.007, 10.47, 21.302], [9.508, 9.028, 22.823], [6.008, 3.782, 22.826], [7.699, 1.114, 18.656], [4.255, 6.631, 20.812], [7.173, 7.25, 16.339], [5.072, 4.502, 13.994], [2.813, 3.509, 12.891], [8.138, 3.058, 18.198], [4.257, 4.105, 21.012], [4.257, 7.882, 22.4], [9.471, 7.693, 19.089], [2.519, 5.43, 19.222], [7.758, 2.634, 22.4], [7.612, 7.224, 18.648], [4.803, 2.602, 13.254], [4.257, 9.355, 21.013], [7.803, 9.29, 17.992], [4.308, 1.362, 18.687], [4.15, 6.57, 18.613], [9.509, 10.47, 21.3], [0.761, 9.356, 21.013], [2.508, 5.22, 21.299], [7.757, 4.106, 21.01], [9.575, 0.526, 19.136], [8.766, 2.652, 15.415], [5.966, 0.196, 19.24], [0.286, 5.37, 18.06], [2.698, 2.633, 18.52], [9.508, 1.338, 22.772], [0.756, 6.631, 20.815], [5.415, 1.61, 14.758], [9.468, 4.208, 16.55], [0.74, 3.463, 11.679], [3.04, 3.501, 15.768], [6.212, 7.05, 11.668], [2.854, 5.061, 14.514], [2.998, 8.846, 14.999], [8.714, 0.889, 13.025], [10.372, 4.697, 13.272], [5.622, 7.914, 18.389], [5.523, 9.372, 14.66], [4.202, 10.453, 17.162], [6.27, 9.342, 16.631], [5.78, 2.787, 18.654], [8.081, 5.244, 14.476]]}, "structure_after_r2SCAN": {"cell_angstrom": [10.5, 10.5, 28.0], "elements": "O O O O Si O O Si O O O Si O O Si O O Si O O O O O O O O O O Si O Si O Si O O Si O Si O O O O Si O Si O O Si O O Si Si Si O O Si O O O O O Si Si O Si Si O Si Si Si O O O O O O O O O O Hf Hf Hf Hf Hf O Hf O O Hf Hf O O O O O O O O Hf O O O Hf Hf O Hf O O Hf Hf O Hf O O Hf O O O O O O Hf O O Hf Hf Hf O O Hf Hf Hf O Hf O O O O O O O O O Pa Pa O O Pa O O O O O O Pa O O", "tags": "01000010101100001000110010110110011101110110101010101000111111100011011021212121222121112212122222112212122111122221211112211211211122221111122111111111111111", "positions_angstrom": [[1.927, 1.31, 7.565], [8.422, 5.927, 11.874], [3.949, 4.829, 5.794], [0.362, 1.265, 5.444], [1.901, 1.433, 5.932], [4.692, 8.739, 5.31], [0.103, 2.874, 17.485], [2.369, 4.428, 5.924], [0.864, 0.25, 16.855], [0.579, 6.617, 7.368], [9.522, 7.208, 13.978], [6.52, 4.036, 18.078], [9.398, 4.539, 7.145], [5.057, 4.369, 7.994], [8.849, 8.543, 5.989], [2.846, 0.21, 5.418], [4.519, 6.83, 14.585], [0.757, 1.27, 8.681], [10.086, 7.746, 5.268], [2.122, 8.178, 5.789], [10.465, 9.766, 11.811], [6.745, 0.909, 16.674], [7.41, 8.107, 5.356], [7.438, 3.297, 8.37], [6.507, 4.844, 10.306], [5.612, 6.641, 6.603], [4.825, 8.188, 9.723], [4.094, 8.47, 12.454], [5.364, 5.053, 6.564], [1.347, 5.266, 10.844], [4.685, 7.575, 11.217], [6.166, 9.104, 7.428], [8.04, 3.655, 6.893], [3.685, 6.322, 11.037], [9.924, 5.762, 9.168], [9.185, 7.264, 8.905], [9.86, 1.13, 7.877], [0.602, 9.149, 10.475], [5.279, 2.666, 9.853], [0.832, 2.538, 9.673], [2.357, 2.89, 5.37], [9.91, 8.336, 9.821], [9.116, 5.78, 13.322], [6.804, 4.389, 6.082], [2.126, 6.549, 11.445], [1.598, 4.3, 7.379], [4.659, 1.128, 11.748], [5.981, 8.136, 6.12], [7.15, 1.056, 10.75], [1.528, 5.65, 5.169], [5.544, 1.172, 10.411], [9.491, 1.085, 6.29], [6.094, 3.823, 9.122], [8.904, 10.156, 5.838], [3.611, 9.394, 7.616], [0.962, 7.053, 5.85], [3.25, 5.701, 16.807], [1.716, 8.022, 10.862], [7.707, 6.999, 9.529], [1.062, 10.387, 9.537], [6.855, 2.525, 12.905], [7.953, 1.898, 11.868], [7.226, 6.188, 10.831], [8.875, 8.168, 7.564], [4.966, 9.235, 8.507], [0.256, 5.11, 7.883], [6.191, 4.348, 16.487], [10.26, 0.299, 12.998], [3.306, 9.262, 6.016], [4.084, 8.334, 14.089], [5.194, 0.145, 9.252], [8.444, 2.309, 6.07], [2.223, 6.513, 22.662], [2.273, 0.079, 19.098], [2.219, 1.264, 22.665], [0.316, 8.103, 16.74], [5.721, 8.953, 22.72], [2.431, 7.96, 18.315], [3.968, 1.303, 20.71], [2.067, 6.456, 13.078], [9.222, 5.142, 21.19], [3.971, 2.556, 22.294], [0.472, 7.805, 22.292], [7.264, 1.243, 14.708], [7.47, 7.806, 22.292], [0.708, 4.741, 15.642], [0.509, 7.09, 18.57], [7.863, 9.788, 15.109], [7.47, 1.306, 20.71], [0.471, 2.555, 22.293], [0.658, 1.234, 18.518], [2.222, 8.954, 22.724], [9.088, 2.871, 11.338], [0.473, 4.027, 20.904], [0.467, 1.304, 20.708], [2.222, 3.704, 22.722], [9.22, 6.51, 22.662], [7.468, 6.555, 20.708], [0.658, 1.609, 12.803], [6.171, 5.658, 15.061], [5.719, 6.512, 22.662], [9.221, 3.701, 22.716], [7.915, 5.278, 18.036], [2.224, 10.392, 21.195], [9.499, 8.647, 15.295], [5.721, 1.263, 22.665], [5.721, 5.142, 21.191], [-0.003, 9.998, 14.363], [5.674, 5.25, 18.995], [1.842, 4.172, 17.42], [2.202, 9.361, 16.806], [7.471, 9.278, 20.904], [5.721, 10.392, 21.195], [9.222, 8.95, 22.716], [5.722, 3.704, 22.719], [7.442, 1.042, 18.556], [3.969, 6.553, 20.705], [7.015, 7.186, 16.273], [4.962, 4.44, 13.938], [2.734, 3.465, 12.877], [7.884, 2.978, 18.079], [3.971, 4.026, 20.905], [3.971, 7.804, 22.292], [9.211, 7.609, 19.008], [2.246, 5.356, 19.124], [7.472, 2.556, 22.293], [7.369, 7.148, 18.521], [4.712, 2.551, 13.157], [3.971, 9.276, 20.906], [7.559, 9.23, 17.894], [4.043, 1.295, 18.582], [3.876, 6.518, 18.515], [9.223, 10.392, 21.193], [0.475, 9.278, 20.906], [2.222, 5.141, 21.192], [7.471, 4.028, 20.903], [9.308, 0.456, 19.035], [8.588, 2.558, 15.372], [5.695, 0.126, 19.123], [0.037, 5.344, 17.911], [2.432, 2.55, 18.456], [9.221, 1.26, 22.665], [0.47, 6.553, 20.708], [5.272, 1.53, 14.643], [9.247, 4.152, 16.471], [0.694, 3.405, 11.653], [2.886, 3.438, 15.755], [6.147, 7.055, 11.681], [2.73, 4.989, 14.494], [2.788, 8.744, 14.981], [8.654, 0.812, 12.958], [10.315, 4.707, 13.145], [5.36, 7.837, 18.239], [5.318, 9.252, 14.608], [3.955, 10.404, 17.057], [6.009, 9.31, 16.574], [5.521, 2.73, 18.511], [8.031, 5.195, 14.425]]}, "run_times": ["melt and quench of 2 cells with the learned potential PET-MAD, 64 runs (158 atoms): 2,570 to 5,644 s each on 4 vCPUs (AMD EPYC, Intel Xeon).", "r²SCAN relaxation, 128 runs (158 atoms): 248 to 4,506 s each on 16 vCPUs (AMD EPYC, Intel Xeon).", "HSE06 single point, 4 runs (158 atoms): 393 to 903 s each on 16 vCPUs (AMD EPYC, Intel Xeon)."]}